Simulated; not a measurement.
{"formula": "TiTa3Mn2", "space_group": "P4/mmm", "property": "Bader charges", "method": {"name": "r²SCAN, with Bader's analysis of the density", "program": "our DFT code", "known_error": "In our tests on over 100 crystals, our DFT code's and VASP's mean charges of an element differed by 0.01 e in the median, and by about 0.3 e at most, in perchlorates, where our DFT code's match a calculation with all the electrons."}, "notes": ["Sites are numbered by element in the order of the structure's list, and are given only where an element's atoms differ by 0.05 e or more.", "A Bader charge is not an oxidation state: in a salt it's usually smaller, and in an alloy it also counts how the atoms share the space.", "Our own script averages the atoms' charges, and gives any maximum of the density on a bond between two like atoms of a non-metal or metalloid to those atoms.", "Electrons between the atoms, as in an electride, count as an atom's unless the density has a maximum there.", "The values leave out spin–orbit coupling."], "values": {"mean_charges_e": {"Ti": 0.95, "Ta": 0.18, "Mn": -0.74}, "charges_of_unlike_sites_e": {"Ta1": 0.71, "Ta2": -0.09}, "mean_basin_volumes_Å3": {"Ti": 11.3, "Ta": 17.3, "Mn": 14.0}}, "structure": {"cell": {"a": 3.061, "c": 9.726}, "sites": [["Ti", "1a", 0, 0, 0], ["Ta", "1d", 0.5, 0.5, 0.5], ["Ta", "2h", 0.5, 0.5, 0.1894], ["Mn", "2g", 0, 0, 0.3436]], "relaxed_in": "r²SCAN", "starting_structure": "a calculated one from the Alexandria database"}, "ground_state": {"method": "r²SCAN", "program": "our DFT code", "energy_above_hull_meV_per_atom": 39, "magnetic_order": "none"}, "run_times": {"this_property": ["Our DFT code, r²SCAN single point with Bader charges (6 atoms, 972 k-points): 26 s on 4 vCPUs (AMD EPYC)."]}}